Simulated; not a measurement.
{"formula": "ZnGaON", "space_group": "Pca2_1", "property": "Seebeck coefficient against doping and temperature", "of": {"carriers": "electrons"}, "method": {"name": "Boltzmann equation at a constant relaxation time, on r²SCAN's bands with spin–orbit coupling", "program": "The DFT code and BoltzTraP2 26.3.1"}, "notes": ["BoltzTraP2 interpolated the bands from 131 k-points that symmetry leaves distinct, and misses further points near the edges by about 1 meV.", "Each mass is that of one parabolic band with as many electrons and the same conductivity or Seebeck coefficient.", "The values without an axis are for grains of all orientations side by side.", "While one sign of carrier conducts, the coefficient depends on how the relaxation time changes with energy, and not on its length. The second set of values has scattering in proportion to the density of states, which in doped crystals missed measurements by more, nearly always falling short, and sometimes had the wrong sign.", "The highest power factor is sought among the dopings of 10¹⁷ to 10²¹ per cm³ that give the coefficient the carriers' own sign, and leave the Fermi level within 0.5 eV of the gap.", "Doping only moves the Fermi level in the static crystal's bands, which is crude at 10²¹ per cm³. Phonon drag and polarons are left out, and whether the crystal can be so doped or so heated isn't calculated.", "The remaining notes are on the crystal's structure and ground state.", "The gap of an oxide of Zn, Cd, In or tetravalent Sn in r²SCAN is often half the real one."], "caution": "Some of these results are doubtful; see the notes after them.", "values": {"net_doping_per_cm3": [1e+18, 1e+19, 1e+20, 1e+21], "seebeck_coefficient_microvolt_per_K": {"300 K": [-283, -113, -30, null], "600 K": [-374, -187, -60, null], "900 K": [-429, -238, -88, null]}, "seebeck_coefficient_with_scattering_by_density_of_states_microvolt_per_K": {"300 K": [-232, -76, -12, null], "600 K": [-320, -138, -27, null], "900 K": [-372, -183, -44, null]}, "seebeck_coefficient_by_axis_microvolt_per_K": {"a": {"300 K": [-282, -113, -30, null], "600 K": [-373, -187, -60, null], "900 K": [-429, -237, -87, null]}, "b": {"300 K": [-283, -114, -31, null], "600 K": [-375, -188, -61, null], "900 K": [-431, -239, -90, null]}, "c": {"300 K": [-282, -113, -30, null], "600 K": [-373, -186, -59, null], "900 K": [-428, -237, -87, null]}}, "conductivity_over_relaxation_time_1e18_per_ohm_m_s": {"300 K": [0.14, 1.4, 11, null], "600 K": [0.13, 1.3, 11, null], "900 K": [0.12, 1.2, 10, null]}, "conductivity_over_relaxation_time_by_axis_1e18_per_ohm_m_s": {"a": {"300 K": [0.14, 1.4, 11, null], "600 K": [0.13, 1.3, 11, null], "900 K": [0.12, 1.2, 10, null]}, "b": {"300 K": [0.13, 1.3, 11, null], "600 K": [0.13, 1.2, 10, null], "900 K": [0.12, 1.2, 10, null]}, "c": {"300 K": [0.15, 1.4, 11, null], "600 K": [0.14, 1.3, 11, null], "900 K": [0.13, 1.3, 11, null]}}, "fermi_level_above_the_conduction_band_bottom_eV": {"300 K": [-0.02, 0.08, 0.35, null], "600 K": [-0.09, 0.05, 0.34, null], "900 K": [-0.19, 0.0, 0.33, null]}, "conductivity_mass_in_electron_masses": {"300 K": [0.2, 0.21, 0.26, null], "600 K": [0.21, 0.22, 0.27, null], "900 K": [0.23, 0.23, 0.27, null]}, "seebeck_mass_in_electron_masses": {"300 K": [0.19, 0.19, 0.22, null], "600 K": [0.2, 0.2, 0.22, null], "900 K": [0.2, 0.2, 0.22, null]}, "highest_power_factor_over_relaxation_time_1e10_W_per_m_K2_s": {"300 K": 1.8, "600 K": 4.8, "900 K": 8.7}, "doping_at_that_power_factor_per_cm3": {"300 K": 7e+18, "600 K": 2e+19, "900 K": 4e+19}, "seebeck_coefficient_at_that_power_factor_microvolt_per_K": {"300 K": -132, "600 K": -132, "900 K": -136}, "gap_of_these_bands_eV": 1.72}, "structure": {"cell": {"a": 5.561, "b": 6.41, "c": 5.206}, "sites": [["Zn", "4a", 0.0792, 0.1336, 0], ["Ga", "4a", 0.0876, 0.6168, 0.0008], ["O", "4a", 0.0735, 0.1325, 0.3904], ["N", "4a", 0.0905, 0.6184, 0.3694]], "relaxed_in": "r²SCAN", "starting_structure": "a calculated one from the Open Quantum Materials Database"}, "ground_state": {"method": "r²SCAN", "program": "dft", "energy_above_hull_meV_per_atom": 10, "magnetic_order": "none"}, "notes_on_the_results": {"notes": ["The bands have a gap of 1.72 eV, against a gap of 1.72 eV without spin–orbit coupling.", "Within 0.3 eV of their bottom, the conduction bands have minima at Γ (one valley).", "A null Seebeck coefficient at one doping is where the Fermi level would lie over 0.5 eV beyond the gap, which wasn't calculated.", "The remaining notes are on the crystal's structure and ground state.", "The crystal lies 10 meV per atom above another structure of this formula, one from our own calculations in space group P3m1."], "on_the_method": {"known_error": "In our only tests with gaps over 1 eV in r²SCAN, on three oxides and TiCoSb, whose gaps reach 2.2 eV, it fell short of all 14 measured coefficients, typically by a third."}}, "run_times": {"this_property": ["r²SCAN+SOC single point with band energies, 4 runs (16 atoms, 48 k-points): from 15 s (bands at 4 k-points) to 41 s (bands at 73 k-points) on 16 vCPUs (AMD EPYC), summing to 1.8 min.", "BoltzTraP2, band interpolation and Boltzmann transport (16 atoms, 14 bands, 131 irreducible k-points): 8 s on 4 vCPUs (AMD EPYC).", "BoltzTraP2, band interpolation and search for valleys (16 atoms, 14 bands, 131 irreducible k-points): 8 s on 4 vCPUs (AMD EPYC).", "Together these used 30 vCPU-minutes."]}}